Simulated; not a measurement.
{"formula": "Ta2PtS6", "space_group": "C2/m", "property": "surface energy and work function", "of": {"face": "(4 0 -1)", "termination": "S, with S at 0.46 Å, Ta at 1.34 Å, S at 2.08 Å and Pt at 2.65 Å beneath it as cut"}, "method": {"name": "r²SCAN+rVV10 on a slab", "program": "dft", "known_error": "In our r²SCAN tests, work functions were 0.2 eV too low on average and up to 0.7 (37 faces of 16 crystals), and five elements' mean surface energies within 21% of measurement; compounds' are untested."}, "notes": ["The surface stress is rough: in our test on one face of a metal, it went from 0.8 to 1.9 N/m with the mesh and the thickness.", "Layers, chains or molecules can stay where the learned potential left them, with forces under the limit, so the outer atoms' moves are unsure.", "The cut isn't flat, but goes round some atoms.", "The cut breaks 3.4 Ta–S (2.61 Å) bonds per nm², for the two new faces together.", "The slab is bare and stoichiometric. A learned potential (PET-OMat) chose its cut and starting positions, from which r²SCAN+rVV10 relaxed it. A reconstruction may have been missed, and no other thickness was tried.", "The values leave out spin–orbit coupling."], "structure": {"cell": {"a": 11.933, "b": 3.276, "c": 9.978, "beta": 115.95}, "sites": [["Pt", "2a", 0, 0, 0], ["Ta", "4i", 0.3164, 0, 0.7067], ["S", "4i", 0.0119, 0, 0.2405], ["S", "4i", 0.2169, 0, 0.1275], ["S", "4i", 0.339, 0, 0.4586]], "relaxed_in": "r²SCAN+rVV10", "starting_structure": "a calculated one from the Open Quantum Materials Database", "slab": {"atoms": 36, "thickness_A": 11.8, "surface_cell": {"a": 3.28, "b": 18.23, "gamma": 84.8}}}, "values": {"surface_energy_J_per_m2": 0.35, "work_function_eV": 5.77, "tensile_surface_stress_averaged_over_directions_N_per_m": 0.5, "outer_atoms_move_out_from_slab_middle_A": {"S": -0.65}}, "ground_state": {"method": "r²SCAN+rVV10", "program": "dft", "energy_above_hull_meV_per_atom": 0, "magnetic_order": "none"}, "run_times": {"this_property": ["The learned potential PET-OMat, first guess at the structure, which DFT may not use (9 atoms): 9 s on 4 vCPUs (Intel Xeon).", "The learned potential PET-OMat, screening and relaxations of candidate slabs, 2 runs (at most 112 atoms): 78 s (1 face) and 3.1 min (15 faces) on 16 vCPUs (Intel Xeon).", "r²SCAN+rVV10 relaxation in a fixed cell, 2 runs (cell with vacuum): 22 s (27 atoms, 44 k-points, 5 steps) and 51 s (36 atoms, 22 k-points, 7 steps) on 16 vCPUs (AMD EPYC).", "r²SCAN+rVV10 single point, 4 runs: from 26 s (9 atoms, 1,224 k-points) to 58 s (27 atoms, 102 k-points, cell with vacuum) on 16 vCPUs, summing to 2.8 min.", "Together these used 2.3 vCPU-hours.", "These runs were for 2 cuts of its faces together."]}}